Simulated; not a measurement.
{"formula": "TmMn6Ge6", "space_group": "P6/mmm", "property": "altermagnetism and spin splitting", "method": {"name": "r²SCAN", "program": "our DFT code", "known_error": "Its classing of a given order agreed with a second analysis for all 137 antiferromagnets in our tests, so it is as sure as the calculated order and structure."}, "notes": ["The class leaves out the moments of the 4f electrons that are held in the core, and so holds only while those have no order of their own.", "The remaining notes are on the crystal's structure and ground state.", "Tm is calculated as trivalent, with its 4f electrons held in the core, so their moment and levels are left out. Its PAW file is pslibrary's, regenerated with an added f projector that was set by agreement with VASP.", "r²SCAN can give a metal moments that are too large, or that the real one lacks, and can choose the wrong order."], "values": {"is_altermagnet_without_4f_moments": false, "largest_spin_moment_within_a_sphere_without_4f_moments_μB": 2.44, "best_other_order_less_best_altermagnet_meV_per_magnetic_atom": -181}, "structure": {"cell": {"a": 5.162, "c": 8.12}, "sites": [["Tm", "1a", 0, 0, 0], ["Mn", "6i", 0.5, 0, 0.2509], ["Ge", "2c", "1/3", "2/3", 0], ["Ge", "2d", "1/3", "2/3", 0.5], ["Ge", "2e", 0, 0, 0.3433]], "relaxed_in": "r²SCAN", "starting_structure": "a measured one from the Crystallography Open Database"}, "ground_state": {"method": "r²SCAN", "program": "our DFT code", "energy_above_hull_meV_per_atom": 11, "magnetic_order_without_4f_moments": "antiferromagnetic"}, "notes_on_the_results": {"notes": ["In the calculated order, spins are parallel out to 4.04 Å, and opposed in all of the Mn–Mn pairs at 4.07 Å and in none at 4.47 Å. The real crystal's pattern can be another.", "It isn't an altermagnet, since a translation takes one spin's atoms to the other's, which makes the two spins' bands the same at every k-point. Of the orders that were searched, the best altermagnet lies 181 meV per Mn higher. That compares the best order of each sort on the structure and k-points of the search's rougher runs, and so leaves out what each gains by relaxing."]}}